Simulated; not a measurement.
{"formula": "Ca4FeGa3O10", "space_group": "P2_1/c", "property": "magnetic ground state among collinear orders", "method": {"name": "r²SCAN+U (U = 2.5 eV on Fe)", "program": "dft", "known_error": "On oxides and halides with a U in our tests, it told rightly whether a magnet has a net moment or is an antiferromagnet in 158 of 184, missed measured ordered moments by 0.3 μB on average, and gave an order to 10 of 11 that really have none. Its competing phases and elements may have used any of our builds. Put on one zero, their energies agreed within 0.13 meV per atom in nine of ten, but about one magnetic run in fifty ended in another state."}, "notes": ["The moments are spins alone, and a site's is that within a sphere whose radius is about 0.4 of its atom's shortest bond.", "A label such as O1 counts that element's sites, in the structure's order.", "In our tests on oxides, the gap in r²SCAN with a U missed measured ones by 0.5 eV on average, and was about as often too wide as too narrow."], "caution": "Some of these results are doubtful; see the notes after them.", "values": {"magnetic_order": "antiferromagnetic", "kind_of_order_is_decided_in_this_method": true, "net_moment_μB_per_formula_unit": 0.0, "site_moments_μB": {"Fe": [3.94, -3.94], "O1": [0.07, -0.07], "O2": [0.1, -0.1], "O4": [0.09, -0.09]}, "list_of_orders": [{"order": "the ground state's order (spins opposed in all of the Fe–Fe pairs at 5.38 Å, all at 5.60 Å and half at 8.27 Å)", "energy_meV_per_magnetic_atom": -25}, {"order": "spins opposed in all of the Fe–Fe pairs at 5.38 Å, none at 5.60 Å and half at 8.27 Å", "energy_meV_per_magnetic_atom": -13.5}, {"order": "spins opposed in none of the Fe–Fe pairs at 5.38 Å, all at 5.60 Å and half at 8.27 Å", "energy_meV_per_magnetic_atom": -11.6}, {"order": "spins opposed in none of the Fe–Fe pairs at 5.38 Å, all at 5.60 Å and all at 8.27 Å", "energy_meV_per_magnetic_atom": -11.6}, {"order": "parallel spins", "energy_meV_per_magnetic_atom": 0}]}, "structure": {"cell": {"a": 5.596, "b": 5.384, "c": 15.632, "beta": 110.94}, "sites": [["Ca", "4e", 0.0823, 0.0198, 0.6082], ["Ca", "4e", 0.3664, 0.0199, 0.892], ["Fe", "2a", 0, 0, 0], ["Ga", "2d", 0.5, 0, 0.5], ["Ga", "4e", 0.3192, 0.5487, 0.7505], ["O", "4e", 0.0678, 0.0306, 0.1426], ["O", "4e", 0.2542, 0.7351, 0.0157], ["O", "4e", 0.2841, 0.0302, 0.3585], ["O", "4e", 0.2831, 0.2391, 0.0161], ["O", "4e", 0.3779, 0.6042, 0.25]], "relaxed_in": "r²SCAN+U (U = 2.5 eV on Fe)", "starting_structure": "a calculated one from the Materials Project"}, "ground_state": {"method": "r²SCAN+U", "program": "dft", "energy_above_hull_meV_per_atom": 8}, "notes_on_the_results": {"notes": ["By their coarse meshes of k-points, the list's energies can be several meV off.", "Spins are opposed in all of the Fe–Fe pairs at 5.38 Å and in all at 5.60 Å. The spins form alternating (1 1 −1) layers, 3.9 Å apart.", "This is the lowest state found from nine collinear starts. The list's distances and energies, per Fe, are from rougher runs with fewer k-points, on the structure relaxed from parallel spins. With the full k-points, and relaxed only where that promised a gain, this state lies 25 meV per Fe below parallel spins. Relaxing this order promised next to no gain, so its structure is the one to which the parallel start relaxed. The list leaves out further states, from −11.6 up."]}}